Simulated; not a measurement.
{"formula": "Li2CeBiS4", "space_group": "P2/m", "property": "magnetic ordering temperature, exchange couplings and magnons", "method": {"name": "r²SCAN linear response, with a classical Monte Carlo", "program": "The DFT code and UppASD 6.0.2", "known_error": "Our tests had too few crystals with such spins to give its error."}, "notes": ["These values belong to the calculated collinear order, which may well not be the real one, and another order would have others.", "The spins are turned slightly, with all the electrons free to relax, and the energy is mapped on E = −Σ J e·e over pairs of unit vectors, so a positive J favours parallel spins.", "The response is on a k-mesh of 150 points, with 92 empty bands and a smearing of 0.05 eV.", "The Curie–Weiss temperature is much rougher than an ordering temperature, and can have the wrong sign where couplings compete.", "With the same couplings, quantum spins S would have mean-field and Curie–Weiss temperatures (S + 1)/S times as large as these classical ones.", "The remaining notes are on the crystal's structure and ground state.", "r²SCAN leaves the 4f electron of trivalent Ce at the Fermi level, which can make an insulator a metal. A partly filled 4f shell has several states in r²SCAN, and a calculation can end in one that is up to 0.1 eV per atom above the lowest.", "The ground state leaves out spin–orbit coupling, which may narrow or close its gap.", "Beside the open 4f shell of trivalent Ce, Eu or Yb, the gap in r²SCAN usually opens at the 4f levels, and was 4 to 8 times too narrow in our tests on five oxides.", "r²SCAN can choose the wrong magnetic order, or give one to a crystal that really has none."], "caution": "Some of these results are doubtful; see the notes after them.", "values": {"curie_temperature_K": null}, "structure": {"cell": {"a": 6.68, "b": 4.036, "c": 6.985, "beta": 110.4}, "sites": [["Li", "1a", 0, 0, 0], ["Li", "1f", 0, 0.5, 0.5], ["Ce", "1e", 0.5, 0.5, 0], ["Bi", "1g", 0.5, 0, 0.5], ["S", "2m", 0.2422, 0, 0.7446], ["S", "2n", 0.2401, 0.5, 0.2491]], "relaxed_in": "r²SCAN", "starting_structure": "a calculated one from the Alexandria database"}, "ground_state": {"method": "r²SCAN", "program": "dft", "energy_above_hull_meV_per_atom": 19, "magnetic_order": "ferromagnetic", "kind_of_order_is_decided_in_this_method": false}, "notes_on_the_results": {"notes": ["Because of the f moments of Ce, none of the figures below is given as a value.", "In this calculation it is an insulator. Its spins are Ce 1.00 μB, with what they induce around them. Spin–orbit coupling is left out, and the functional describes the f moments of Ce badly, so what follows may be far from the truth.", "The chief couplings in meV, each with the first atom's number of such neighbours: Ce–Ce −0.06 (2 at 4.04 Å), +0.02 (2 at 6.68 Å), +0.01 (2 at 6.99 Å), −0.01 (6 at 7.80 Å), −0.02 (6 at 8.07 Å).", "All of one atom's couplings add up to: Ce −0.25 meV. The model fades them out between 7 and 14 Å, and each sum is of the faded ones, though the chief couplings are given whole.", "Cooled in UppASD, the model ends in another collinear order, 0.24 meV per spin below this order. In that state the Ce–Ce pairs at 4.04 Å that are parallel in this order have a mean cosine of −1.00, and the Ce–Ce pairs at 8.07 Å that are parallel in this order have a mean cosine of −0.33.", "In a classical Monte Carlo (UppASD) the cooled state orders at 0.62 K, against 0.90 K in mean field. That state isn't the collinear order that was calculated. Couplings from small turns may not hold so far from the calculated order, so they suggest only that turning some spins would lower it. The Curie–Weiss temperature is −0.97 K for these classical spins.", "In our tests this response put near neighbours' couplings up to about 4 meV too far in favour of the order that it started from. With couplings as weak as these, that can decide whether the order is stable, and raise its temperature and its magnons' energies and speeds.", "The remaining notes are on the crystal's structure and ground state.", "The magnetic order is undecided, since the lowest states are too close to rank with confidence.", "The magnetic order is in doubt, since the runs that ranked the orders may have filled the orbitals differently."]}, "run_times": {"this_property": ["r²SCAN single point (8 atoms, 96 k-points, spin-polarised, light settings): 39 s on 4 vCPUs (Intel Xeon).", "r²SCAN single point with exchange couplings (8 atoms, 150 k-points, spin-polarised): 2.7 min on 16 vCPUs (Intel Xeon).", "UppASD, classical Heisenberg Monte Carlo temperature scan with the model's ground state (1 spin and 37 couplings per cell, supercells of some thousands of spins): 25 s on 16 vCPUs (Intel Xeon).", "Together these used 52 vCPU-minutes."]}}